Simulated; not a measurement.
{"formula": "NaInO2", "space_group": "R-3m", "property": "the band gap in LAK, TASK, mTASK or HLE17, semilocal stand-ins for a hybrid", "method": {"name": "a meta-GGA made for gaps, starting from the crystal as relaxed in r²SCAN", "program": "VASP 6.6.1", "settings": {"functional": "HLE17"}, "run_in": "HLE17", "in_general": "Each meta-GGA is self-consistent on the ground state's structure and magnetic order, without spin–orbit coupling. Against measured gaps, our mean signed errors for s–p semiconductors and for insulators over 4.5 eV were: TASK +0.1 and −0.5 eV, mTASK +0.4 and +0.5, LAK −0.2 and −2.4, HLE17 −0.3 and −1.7, and r²SCAN −0.6 and −2.5. All were low for oxides with empty d shells, and TASK averaged −0.7 in oxides and fluorides. VASP gives the levels, and our own scripts find the band edges. Any check in GPAW calls Libxc through a wrapper of our own for LAK and HLE17, and makes some of its PAW files afresh.", "caveats": ["HLE17's authors scaled its exchange and correlation empirically, partly to match semiconductors' measured band gaps, and this crystal may have been among those used."]}, "structure": {"cell": {"a": 3.241, "c": 16.317}, "sites": [["Na", "3a", 0, 0, 0], ["In", "3b", 0, 0, 0.5], ["O", "6c", 0, 0, 0.2381]], "relaxed_in": "r²SCAN", "starting_structure": "a calculated one from the Materials Project"}, "values": {"band_gap_in_HLE17_in_eV": 3.03, "excess_of_the_least_direct_gap_over_the_band_gap_in_HLE17_in_eV": 0.06}, "notes_on_the_results": {"notes": ["Band gap in HLE17, by VASP, on the structure that r²SCAN gave: 3.03 eV, indirect, from the zone-boundary point k = (0, 0, 1.5) to Γ. The least direct gap is 3.09 eV, at Γ. Here k is in the reciprocal axes of the conventional cell.", "Band gap in r²SCAN itself, by our DFT code in the ground state: 2.69 eV, indirect, from the zone-boundary point k = (0, 0, 1.5) to Γ."]}, "run_times": {"this_calculation": ["VASP, HLE17 ground state and band-edge search (4 atoms, 196 k-points): 49 s on 16 vCPUs (Intel Xeon)."]}}